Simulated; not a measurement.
{"formula": "LaRh2", "space_group": "Fd-3m", "property": "relaxed structure and ground state", "method": {"name": "BEEF-vdW", "program": "VASP 6.6.1", "in_general": "The crystal is relaxed with density functional theory in VASP, a plane-wave PAW code, using BEEF-vdW, a nonlocal van der Waals functional that was trained on molecules, solids and surfaces, with spin. DFT starts from a learned potential's guess (PET-MAD or PET-OMat) where that lies near the starting structure, and from the starting structure too where the guess goes far. A few collinear magnetic orders are tried wherever a moment survives, and the relaxation keeps the starting symmetry unless such an order lowers it. All this is at 0 K, for perfectly ordered crystals, without zero-point energy, spin–orbit coupling or a Hubbard U. VASP gives the energies, forces and stresses, and our own optimiser moves the atoms and the cell, with the stress corrected for the finite cutoff."}, "structure": {"origin_choice": 2, "cell": {"a": 7.745}, "sites": [["La", "8a", 0.125, 0.125, 0.125], ["Rh", "16d", 0.5, 0.5, 0.5]], "relaxed_in": "BEEF-vdW", "starting_structure": "a measured one from the Crystallography Open Database", "before_relaxation": {"space_group": "Fd-3m", "origin_choice": 2, "cell": {"a": 7.628}, "sites": [["La", "8a", 0.125, 0.125, 0.125], ["Rh", "16d", 0.5, 0.5, 0.5]]}}, "values": {"volume_Å3_per_atom": 19.36, "density_g_per_cm3": 9.86, "formation_energy_eV_per_atom": -0.716, "band_gap_eV": 0.0, "magnetic_order": "none"}, "measured": ["Measured at an unlisted temperature: a = 7.628 Å (Transactions of the Metallurgical Society of AIME 245, 1561, 1969; COD 1539384). The relaxed volume is 4.7% larger."], "notes_on_the_results": {"notes": ["Relaxed LaRh₂: space group Fd-3m, 6 atoms in the primitive cell, 19.36 Å³ per atom, 9.86 g/cm³", "Neighbours: La has 12 Rh at 3.21 Å and 4 La at 3.35 Å. Rh has 6 Rh at 2.74 Å and 6 La at 3.21 Å [icosahedron].", "Formation energy: −0.716 eV per atom, from double hcp La (space group P6_3/mmc) and fcc Rh (space group Fm-3m).", "Magnetism: no moments. No lower state came from starting with parallel spins.", "Band gap (BEEF-vdW): none, so it is a metal. The density of states at the Fermi level, averaged over about 0.1 eV, is 0.50 per eV per atom."]}, "run_times": {"this_calculation": ["The learned potential PET-MAD, first guess at the structure, which DFT may not use (6 atoms): 12 s on 4 vCPUs (AMD EPYC).", "VASP, BEEF-vdW single point, 4 runs (6 atoms): from 50 s (4×4×4 k-mesh, spin-polarised, light settings) to 1.8 min (432 k-points) on 16 vCPUs (AMD EPYC), summing to 5.0 min.", "The learned potential PET-OMat, finite-difference Hessian to precondition DFT's relaxation (6 atoms): 8 s on 4 vCPUs (AMD EPYC).", "VASP, BEEF-vdW relaxation (6 atoms, 6×6×6 k-mesh, 3 steps): 2.1 min on 16 vCPUs (AMD EPYC).", "VASP, BEEF-vdW single point with band energies (6 atoms, 7×7×7 k-mesh, bands at 45 k-points): 2.0 min on 16 vCPUs (AMD EPYC).", "Together these used 2.5 vCPU-hours."]}}